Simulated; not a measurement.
{"formula": "Ca2MgAg", "space_group": "P4/mmm", "property": "relaxed structure and formation energy", "method": {"name": "r²SCAN", "program": "dft", "known_error": "On alloys and other crystals with few anions or none in our tests, it missed measured formation enthalpies by 0.05 eV per atom and volumes by 1.5% on average. Its competing phases and elements may have used any of our builds. Put on one zero, their energies agreed within 0.13 meV per atom in nine of ten, but about one magnetic run in fifty ended in another state."}, "notes": ["A learned potential took the relaxation's first steps, and DFT finished it. No distortion of lower symmetry was looked for, except any that an order of spins or orbitals brings, so the crystal may be unstable against one.", "The hull is built from a list of measured and predicted phases of these elements, in the same method. Most of those were relaxed by a learned potential and then loosely by DFT, which in a few left the potential's cell as it was.", "In our tests the cohesive energies of 22 transition metals missed by 0.4 eV per atom on average, and a compound carries its elements' errors in proportion.", "The states at the Fermi level are averaged over about 0.1 eV.", "The formation energy is relative to fcc Ca, hcp Mg and fcc Ag.", "Our list of phases has no other structure of this formula, so none was compared."], "values": {"formation_energy_eV_per_atom": -0.17, "energy_above_hull_meV_per_atom": 48, "cohesive_energy_eV_per_atom": 2.36, "band_gap_eV": 0.0, "states_at_fermi_level_per_eV_per_atom": 0.8, "unenhanced_sommerfeld_coefficient_mJ_per_K2_per_mol_of_atoms": 1.88, "density_g_per_cm3": 3.14, "volume_Å3_per_atom": 28.04, "magnetic_order": "none", "dimensions_of_bonding": 3, "is_polar": false, "nearest_neighbours_Å": {"Ca–Ag": 3.2, "Ca–Mg": 3.45}, "neighbours": {"Ca": "4 Ag at 3.20 Å, 4 Mg at 3.45 Å and 5 Ca (1 at 3.60 and 4 at 3.74 Å)", "Mg": "8 Ca at 3.45 Å", "Ag": "8 Ca at 3.20 Å and 4 Ag at 3.74 Å"}, "shortest_distances_of_other_pairs_Å": {"Mg–Mg": 3.74}, "lowest_mixture_of_other_formulas": [{"formula": "Ca5Ag3", "space_group": "I4/mcm", "share_of_atoms": 0.571, "formation_energy_eV_per_atom": -0.257, "structure_is_from": "the Materials Project"}, {"formula": "CaMg2", "space_group": "P6_3/mmc", "share_of_atoms": 0.321, "formation_energy_eV_per_atom": -0.131, "structure_is_from": "the Materials Project"}, {"formula": "CaMgAg", "space_group": "Pnma", "share_of_atoms": 0.107, "formation_energy_eV_per_atom": -0.267, "structure_is_from": "OQMD"}], "energy_above_that_mixture_meV_per_atom": 48}, "structure": {"cell": {"a": 3.735, "c": 8.039}, "sites": [["Ca", "2g", 0, 0, 0.2759], ["Mg", "1c", 0.5, 0.5, 0], ["Ag", "1d", 0.5, 0.5, 0.5]], "relaxed_in": "r²SCAN", "before_relaxation": {"source": "a calculated one from the Alexandria database", "space_group": "P4/mmm", "cell": {"a": 3.795, "c": 7.834}, "sites": [["Ca", "2g", 0, 0, 0.2704], ["Mg", "1c", 0.5, 0.5, 0], ["Ag", "1d", 0.5, 0.5, 0.5]]}}, "notes_on_the_results": {"notes": ["No moments survive from a start with parallel spins."]}, "run_times": {"relaxation_and_ground_state": ["The learned potential PET-MAD, first guess at the structure, which DFT may not use (4 atoms): 12 s on 4 vCPUs (AMD EPYC).", "r²SCAN single point, 3 runs (4 atoms): from 5 s (294 k-points, light settings) to 7 s (294 k-points, spin-polarised, light settings) on 4 vCPUs (AMD EPYC), summing to 18 s.", "r²SCAN relaxation (4 atoms, 384 k-points, 4 steps): 9 s on 4 vCPUs (AMD EPYC).", "r²SCAN relaxation (4 atoms, 1,960 k-points, 5 steps): 12 s on 16 vCPUs (AMD EPYC).", "r²SCAN single point with band energies (4 atoms, 384 k-points, bands at 198 k-points): 9 s on 4 vCPUs (AMD EPYC).", "Together these used 6.4 vCPU-minutes."]}}